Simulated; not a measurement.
{"formula": "RbNbO3", "space_group": "P4mm", "property": "point defect", "of": {"defect": "W on Nb's site"}, "method": {"name": "r²SCAN supercell at one k-point, searched from several starting structures in PBEsol, relaxed in VASP, given its energies by single points in our DFT code, corrected for its size, and set against HSE06's band edges", "program": "VASP 6.6.1 for the supercells' structures, with our DFT code for their energies, our DFT code for the band edges and the permittivity, and pydefect 0.10.1 for the correction", "known_error": "Twenty donors' levels were 0.15 eV from measured ones on average, but the seven deeper than 0.1 eV were 0.4 off and the worst 1.4; formation energies were 0.5 eV off for Schottky and Frenkel pairs, nearly all in halides, and a like calculation of neutral oxygen vacancies was 0.8 eV off. All those tests but the oxygen vacancies' had VASP's energies for the supercells, and not our DFT code's. The cells weren't relaxed again in our DFT code, which would usually change the energies only slightly."}, "notes": ["Charges from +1 to −1 were calculated, in a supercell of 50 atoms whose images lie 10.2 Å apart. There, at one mean-value k-point, away from Γ, VASP relaxed ten defect structures with PBEsol, and then, with r²SCAN, the best at each charge that the defect held. A relaxation stops, often at its first step in the second functional, once it is predicted to gain under 4 meV more in the first or 8 meV in the second, and that gain is counted. One that runs out of steps may have up to 50 meV left. The size correction (after Kumagai and Oba) uses a static permittivity of 6 to 42 by axis.", "Only the nearest neighbours are listed, so longer bonds may be left out. In such a compound of Nb, HSE06's gap may be too wide as well as too narrow, and the levels' depths err with it. The edges' error also passes into the formation energies of charged states, and of those with a shallow or localised carrier.", "Spin–orbit coupling is left out, though it is strong in the 5d shell of W, so any level or spin that involves that shell is less sure.", "The remaining notes are on the crystal's structure and ground state.", "The measured crystal that matches it was made under high pressure, and may be only metastable at normal pressure.", "A real form can lie above another if it is made at high pressure or temperature. DFT can also misrank two forms, as r²SCAN puts rutile above anatase, and hcp Co above bcc.", "The gap in r²SCAN is typically 20 to 30% too narrow, by our tests."], "caution": "Some of these results are doubtful; see the notes after them.", "values": {"host_band_gap_eV": 3.06, "stable_charges": [1, 0], "further_charges_may_be_stable": true, "transition_levels": [{"charges": "+1/0", "above_valence_band_eV": 3.05, "below_conduction_band_eV": 0.01, "kind": "shallow donor"}], "formation_energy_with_fermi_level_at_valence_band_top_eV": {"+1": -2.23, "0": 0.82}, "formation_energy_with_fermi_level_in_mid_gap_eV": -0.7, "growth_for_these_energies": {"favours_the_defect": "most", "chemical_potentials_from_elements_at_0_K_eV": {"W": 0.0, "Nb": -1.89}, "in_equilibrium_with": ["elemental W", "solid RbNb₃O₈ (structure by analogy)", "solid Rb₂WO₄ from the Materials Project"]}}, "structure": {"cell": {"a": 3.837, "c": 5.506}, "sites": [["Rb", "1a", 0, 0, 0], ["Nb", "1b", 0.5, 0.5, 0.5083], ["O", "1b", 0.5, 0.5, 0.1854], ["O", "2c", 0.5, 0, 0.5974]], "relaxed_in": "r²SCAN", "starting_structure": "a measured one from the Crystallography Open Database"}, "ground_state": {"method": "r²SCAN", "program": "our DFT code", "energy_above_hull_meV_per_atom": 19, "magnetic_order": "none"}, "notes_on_the_results": {"notes": ["Aligned by the mean electrostatic potential, HSE06's valence-band top lies 0.70 eV below r²SCAN's, and its conduction-band bottom 0.30 eV above r²SCAN's, whose gap is 2.07 eV with the supercell's settings. Unless it is said below, a deep level stays put while those edges move, so its depth changes by that edge's shift.", "The formation energies and levels are from single points in our DFT code with r²SCAN, at the same k-point, on the structures that VASP relaxed: the perfect cell's and the defect's at a charge of +1. The elements' energies are our DFT code's too, as the chemical potentials are. The structures, the spins, the orbitals that decide which states count and the band masses are VASP's. So are r²SCAN's own gap and band edges above.", "The level (+1/0) is shallow: no deeper state of its electron was found by a search that began in PBEsol, and a hydrogen-like model with a calculated band mass of 0.51 free-electron masses binds it by roughly 0.014 eV.", "At a charge of +1, it has 5 O at 1.75 to 1.89 Å, where Nb had 5 O at 1.78 to 1.98 Å.", "Where W has a partly filled d or f shell, its levels are less sure, since r²SCAN misplaces such a shell. At a charge of −1 the extra electrons spread widely from each of the search's usual starting structures that settled in PBEsol, whose conduction band lies too low. So four distorted starting structures were relaxed again at a k-point where that band lies 1.02 eV higher. None gave a settled structure with those electrons localised in the gap. A DX centre isn't ruled out.", "O₂ is taken as no richer than at 1000 K and 1 bar, and all else is at 0 K. With the Fermi level less than 2.23 eV above the valence-band top its energy is below zero, so it would form until it had pushed the Fermi level back.", "The remaining notes are on the crystal's structure and ground state.", "The crystal's relaxation moved far from the starting structure.", "Its volume ends 17% larger and its cell's c ends 28% longer than in the measured structure from which it began, which is beyond the usual error.", "The crystal lies 19 meV per atom above another structure of this formula, a measured one (COD 1530739) in space group P-1."]}, "run_times": {"this_property": ["Our DFT code, r²SCAN single point (5 atoms, 100 k-points): 6 s on 4 vCPUs (Intel Xeon).", "Our DFT code, HSE06 single point with band energies (5 atoms, 108 k-points, bands at 2 k-points): 11 s on 16 vCPUs (AMD EPYC).", "Our DFT code, r²SCAN single point with band energies (5 atoms, 216 k-points, bands at 4 k-points): 11 s on 4 vCPUs (Intel Xeon).", "Our DFT code, r²SCAN DFPT Γ-point phonons, permittivity and Born charges with their ground state (5 atoms, 100 k-points, further k-points of its own for the field's response): 63 s on 4 vCPUs (Intel Xeon).", "pydefect, finite-size charge corrections, 9 runs: 2 s each on 4 vCPUs (Intel Xeon), summing to 18 s.", "Our DFT code, r²SCAN single point, 2 runs (50 atoms, 1 k-point): 11 s (charged cell) and 14 s on 4 vCPUs (Intel Xeon).", "Its runs, timed or not, include those on the perfect crystal, and any on an element, but not those behind its hull of competing phases."]}}